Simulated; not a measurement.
{"formula": "YScN2", "space_group": "R-3m", "property": "phonon spectrum", "method": {"name": "harmonic phonons by finite displacements in r²SCAN", "program": "The DFT code for the forces and phonopy 4.13 for the interpolation, with our own scripts for the force constants and sums", "known_error": "In our tests of r²SCAN on insulators without moments, the highest optical frequency at Γ, without any longitudinal shift, was typically 1.3% from the measured one (91 crystals) and the entropy at 298 K 1.2% (62), with nine in ten within about 6 and 4%, but one soft polar mode was 30% too low."}, "notes": ["The force constants are from frozen waves at 8 distinct wavevectors, on a superlattice that is at least 13 Å across.", "The LO–TO splitting is from Born charges and ε∞ found by perturbation theory with r²SCAN.", "The sums over the modes are given whether or not the crystal survives to each temperature, and leave out anharmonicity and thermal expansion.", "An instability between the calculated wavevectors could be missed, as could a weak one to a uniform strain.", "The Debye temperature is that of a Debye spectrum with the same mean frequency, and can lie far from the usual one, which rests on the sound waves.", "The dispersion's lines are in the reciprocal axes of the conventional cell, and run from Γ up to the wave that doubles the primitive cell. A point with * is interpolated, which is least sure for the lowest branches, and can make a real mode imaginary. At ζ = 0 the longitudinal modes have their shift for that direction.", "Wavevectors q are in the reciprocal axes of the conventional cell."], "caution": "The crystal's structure or ground state is in some doubt; see the notes after the results.", "values": {"has_imaginary_modes": false, "highest_frequency_cm-1": 620, "optical_frequencies_at_gamma_cm-1": [167, 167, 235, 239, 239, 398, 408, 408, 605], "frequencies_at_zone_boundary_cm-1": {"q = (0, 0, 3/2)": [112, 112, 140, 140, 220, 294, 340, 340, 354, 354, 612, 619], "q = (0, 1/2, 1)": [140, 146, 197, 217, 273, 323, 346, 387, 405, 407, 508, 603], "q = (1/2, 0, 1/2)": [175, 181, 181, 245, 289, 326, 366, 393, 407, 458, 542, 547]}, "dispersion_cm-1": {"(ζ, 0, 0)": {"ζ = 0": [0, 0, 0, 167, 169, 235, 239, 398, 408, 408, 595, 605], "ζ = 3/8*": [149, 151, 188, 256, 271, 321, 363, 389, 392, 481, 487, 597], "ζ = 3/4": [143, 144, 162, 207, 233, 305, 311, 323, 399, 412, 578, 588], "ζ = 9/8*": [98, 128, 152, 163, 204, 304, 323, 326, 369, 399, 599, 606], "ζ = 3/2": [140, 146, 197, 217, 273, 323, 346, 387, 405, 407, 508, 603]}, "(ζ, ζ, 0)": {"ζ = 0": [0, 0, 0, 167, 169, 235, 239, 398, 408, 408, 595, 605], "ζ = 1/6*": [116, 155, 200, 223, 243, 317, 338, 367, 419, 447, 532, 603], "ζ = 1/4": [148, 197, 243, 244, 270, 297, 396, 406, 451, 457, 473, 580], "ζ = 1/3*": [162, 210, 224, 255, 295, 298, 395, 415, 440, 466, 532, 536], "ζ = 1/2": [140, 146, 197, 217, 273, 323, 346, 387, 405, 407, 508, 603]}, "(0, 0, ζ)": {"ζ = 0": [0, 0, 0, 167, 167, 239, 239, 386, 408, 408, 599, 605], "ζ = 3/8*": [41, 41, 70, 164, 164, 249, 249, 376, 405, 405, 598, 610], "ζ = 3/4*": [75, 75, 135, 156, 156, 276, 276, 350, 395, 395, 601, 617], "ζ = 9/8*": [100, 100, 146, 146, 191, 311, 311, 316, 377, 377, 607, 620], "ζ = 3/2": [112, 112, 140, 140, 220, 294, 340, 340, 354, 354, 612, 619]}}, "density_of_states": {"bin_width_cm-1": 40, "percent_of_modes": [0, 0, 2, 10, 11, 9, 8, 8, 9, 11, 11, 4, 3, 4, 6, 3]}, "mean_frequency_cm-1": 331, "mean_frequency_by_element_cm-1": {"Y": 202, "Sc": 251, "N": 435}, "debye_temperature_of_the_mean_frequency_K": 634, "widest_gap_cm-1": 0, "zero_point_energy_meV_per_atom": 61.5, "vibrational_free_energy_meV_per_atom": {"50 K": 61, "100 K": 60, "200 K": 53, "298 K": 37, "600 K": -47, "1000 K": -216}, "vibrational_entropy_J_per_K_mol_atoms": {"50 K": 0.5, "100 K": 3.4, "200 K": 11.4, "298 K": 18.6, "600 K": 34.0, "1000 K": 46.3}, "isochoric_heat_capacity_J_per_K_mol_atoms": {"50 K": 1.7, "100 K": 7.3, "200 K": 15.9, "298 K": 19.9, "600 K": 23.5, "1000 K": 24.4}, "isochoric_specific_heat_at_298_K_J_per_g_K": 0.492, "mean_on_site_force_constant_N_per_m": {"Y": 243, "Sc": 191, "N": 164}, "rms_displacement_along_one_axis_at_298_K_Å": {"Y": 0.055, "Sc": 0.064, "N": 0.067}, "rms_displacement_along_one_axis_at_0_K_Å": {"Y": 0.033, "Sc": 0.041, "N": 0.055}, "rms_displacement_by_axis_at_298_K_Å": {"Y": {"c": 0.059, "perpendicular to c": 0.053}, "Sc": {"c": 0.058, "perpendicular to c": 0.067}, "N": {"c": 0.066, "perpendicular to c": 0.067}}}, "structure": {"cell": {"a": 3.326, "c": 16.288}, "sites": [["Y", "3a", 0, 0, 0], ["Sc", "3b", 0, 0, 0.5], ["N", "6c", 0, 0, 0.2452]], "relaxed_in": "r²SCAN", "starting_structure": "a calculated one from the Materials Project"}, "ground_state": {"method": "r²SCAN", "program": "dft", "energy_above_hull_meV_per_atom": 59, "magnetic_order": "none"}, "notes_on_the_results": {"notes": ["The optical frequencies at Γ are without the shift of the longitudinal modes, which takes none above the highest.", "The zone's boundary is listed only where a wave doubles the cell. The softest mode there has 96% of its kinetic energy on Y, and moves the atoms mostly perpendicular to c. Y moves furthest.", "The spectrum has no gap wider than 6 cm⁻¹.", "The remaining notes are on the crystal's structure and ground state.", "In r²SCAN, a gap as narrow as this crystal's is often half the real one, or less."]}, "run_times": {"this_property": ["r²SCAN single point, 7 runs (4 atoms, 1,600 k-points): 7 to 30 s each on 4 vCPUs (AMD EPYC), summing to 3.1 min.", "r²SCAN single point, 27 runs: from 17 s (8 atoms, 800 k-points) to 53 s (16 atoms, 400 k-points) on 16 vCPUs (AMD EPYC), summing to 13 min.", "r²SCAN DFPT permittivity and Born charges with their ground state (4 atoms, 500 k-points, 1,372-point k-mesh for the density and further k-points of its own for the field's response): 48 s on 4 vCPUs (AMD EPYC).", "phonopy, phonon spectrum and thermal properties from given force constants (4 atoms): 2 s on 4 vCPUs (AMD EPYC).", "phonopy, phonon density of states from given force constants (4 atoms): 2 s on 4 vCPUs (AMD EPYC).", "phonopy, phonon dispersion from given force constants (4 atoms): 2 s on 4 vCPUs (AMD EPYC).", "Together these used 3.8 vCPU-hours."]}}